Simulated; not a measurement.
{"formula": "Na3CmF8", "space_group": "I4/mmm", "property": "Bader charges", "method": {"name": "r²SCAN, with Bader's analysis of the density", "program": "our DFT code", "known_error": "In our tests on over 100 crystals, our DFT code's and VASP's mean charges of an element differed by 0.01 e in the median, and by about 0.3 e at most, in perchlorates, where our DFT code's match a calculation with all the electrons."}, "notes": ["A Bader charge is not an oxidation state: in a salt it's usually smaller, and in an alloy it also counts how the atoms share the space.", "Our own script averages the atoms' charges, and gives any maximum of the density on a bond between two like atoms of a non-metal or metalloid to those atoms.", "Electrons between the atoms, as in an electride, count as an atom's unless the density has a maximum there.", "The values leave out spin–orbit coupling.", "The remaining notes are on the crystal's structure and ground state.", "Nearly all the compounds of Cm from which the hull is built are copies of like elements' compounds, so a missing competing phase is likelier than usual.", "A partly filled 5f shell has several states in r²SCAN, and a calculation can end in one that is up to 0.1 eV per atom above the lowest, with another gap and another ranking of the magnetic orders.", "The ground state's moments on curium are the spins alone, without the orbital moments that spin–orbit coupling brings. The real moments on curium, and their order, may be quite different, or they may vanish.", "r²SCAN can choose the wrong magnetic order in a metal."], "caution": "The crystal's structure or ground state is in some doubt; see the notes after the results.", "values": {"mean_charges_e": {"Na": 0.91, "Cm": 2.74, "F": -0.69}, "mean_basin_volumes_Å3": {"Na": 7.9, "Cm": 13.8, "F": 14.6}}, "structure": {"cell": {"a": 5.358, "c": 10.841}, "sites": [["Na", "2a", 0, 0, 0], ["Na", "4d", 0, 0.5, 0.25], ["Cm", "2b", 0, 0, 0.5], ["F", "16m", 0.2355, 0.2355, 0.3818]], "relaxed_in": "r²SCAN", "starting_structure": "a calculated one, made by putting other elements into a structure from the Materials Project or the Crystallography Open Database, with its cell estimated from like compounds, by learned potentials and a fit to DFT's volumes"}, "ground_state": {"method": "r²SCAN", "program": "our DFT code", "energy_above_hull_meV_per_atom": 0, "magnetic_order": "ferromagnetic", "kind_of_order_is_decided_in_this_method": false}, "notes_on_the_results": {"notes": ["The remaining notes are on the crystal's structure and ground state.", "The magnetic order is undecided, since the lowest states are too close to rank with confidence.", "The ground state's Fermi level lies about 0.2 eV below a gap of about 0.6 eV, with 1 hole between them for every 12 atoms. r²SCAN puts the filled 5f levels of curium too high and the empty ones too low, which can close a gap, and then makes its magnetic order unreliable. Such salts are usually insulators, so the real crystal may well have a gap."]}, "run_times": {"this_property": ["Our DFT code, r²SCAN single point with Bader charges (12 atoms, 1,024 k-points, spin-polarised): 16 s on 16 vCPUs (AMD EPYC)."]}}